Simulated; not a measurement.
{"series": "Adatoms on Al(111) with Sn in a quarter of its top layer", "what_changes": "the adatom", "about": "These values are gathered from the members' own records, and the series may have further members that aren't given here. A pair of members is compared in the methods that have both. The methods disagree on it if two put it in opposite orders, each by more than any stated margin, and it's otherwise too close to tell if one is within that margin. Signs are counted likewise. A percentage is null where the mean size is within the margin. Agreement between methods doesn't show that they're right.", "quantities": [{"quantity": "adsorption energy, in eV", "methods_and_checks": ["Plane-wave PAW in the DFT code. Sites and paths were searched on a learned potential that was corrected to each member's first method, and were converged in every semilocal one, while any hybrid's values are single points. An adsorption energy is from the clean slab and the free atom, and is negative where the atom binds. Against 26 measured adsorption energies of metal atoms, nearly all on metals, r²SCAN+rVV10's median error is 26% (0.53 eV; always guessing the measured median gives 15%), and it binds too strongly in 21. That misses our mark of 10%."], "members": [{"member": "Co", "note": "Its own record lists a doubt, and the adatom is only metastable on the surface. A rearranged structure has an adsorption energy of -5.59 eV in r²SCAN+rVV10.", "r²SCAN+rVV10": -3.723, "PBEsol": -4.764, "RPBE": -3.61}, {"member": "Cu", "note": "Its own record lists a doubt, and the adatom is only metastable on the surface. A rearranged structure has an adsorption energy of -4.34 eV in r²SCAN+rVV10.", "r²SCAN+rVV10": -3.347, "PBEsol": -3.348, "RPBE": -2.588}, {"member": "Mo", "note": "Its own record lists a doubt, and the adatom is only metastable on the surface. A rearranged structure has an adsorption energy of -6.05 eV in r²SCAN+rVV10.", "r²SCAN+rVV10": -4.125, "PBEsol": -5.157, "RPBE": -4.042}, {"member": "W", "note": "Its own record lists a doubt, and the adatom is only metastable on the surface. A rearranged structure has an adsorption energy of -7.80 eV in r²SCAN+rVV10.", "r²SCAN+rVV10": -5.683, "PBEsol": -6.441, "RPBE": -5.307}], "agreement": {"margin": 0.02, "all methods": {"on_each_member's_sign": {"agree": 4, "disagree": 0}, "on_each_pair's_order": {"agree": 6, "disagree": 0}}, "PBEsol against r²SCAN+rVV10": {"on_each_member's_sign": {"agree": 4, "disagree": 0}, "on_each_pair's_order": {"agree": 6, "disagree": 0}, "mean_difference": -0.708, "mean_absolute_difference_as_percent_of_the_mean_size": 16.8, "mean_absolute_difference_in_changes_between_members_as_percent_of_their_mean_size": 45.8}, "RPBE against r²SCAN+rVV10": {"on_each_member's_sign": {"agree": 4, "disagree": 0}, "on_each_pair's_order": {"agree": 6, "disagree": 0}, "mean_difference": 0.333, "mean_absolute_difference_as_percent_of_the_mean_size": 7.9, "mean_absolute_difference_in_changes_between_members_as_percent_of_their_mean_size": 30.9}}}, {"quantity": "barrier for hopping, in the easiest direction, in eV", "methods_and_checks": ["Plane-wave PAW in the DFT code. Sites and paths were searched on a learned potential that was corrected to each member's first method, and were converged in every semilocal one, while any hybrid's values are single points. A barrier for hopping is the highest saddle on the lowest route that was found from the adatom's lowest site to a copy of it, less that site's energy. On flat faces, mostly of metals, r²SCAN+rVV10's barriers have a median error of 26% against 87 measurements, which misses our mark of 20%. No strained, capped, alloyed or partly covered metal was among them."], "members": [{"member": "Cu", "note": "Its own record lists a doubt, and the adatom is only metastable on the surface. A rearranged structure has an adsorption energy of -4.34 eV in r²SCAN+rVV10.", "r²SCAN+rVV10": 0.619, "PBEsol": 0.611, "RPBE": 0.535}, {"member": "Mo", "note": "Its own record lists a doubt, and the adatom is only metastable on the surface. A rearranged structure has an adsorption energy of -6.05 eV in r²SCAN+rVV10.", "r²SCAN+rVV10": 1.3, "PBEsol": 1.208, "RPBE": 1.217}], "agreement": {"margin": 0.02, "all methods": {"on_each_member's_sign": {"agree": 2, "disagree": 0}, "on_each_pair's_order": {"agree": 1, "disagree": 0}}, "PBEsol against r²SCAN+rVV10": {"on_each_member's_sign": {"agree": 2, "disagree": 0}, "on_each_pair's_order": {"agree": 1, "disagree": 0}, "mean_difference": -0.05, "mean_absolute_difference_as_percent_of_the_mean_size": 5.2, "mean_absolute_difference_in_changes_between_members_as_percent_of_their_mean_size": 12.3}, "RPBE against r²SCAN+rVV10": {"on_each_member's_sign": {"agree": 2, "disagree": 0}, "on_each_pair's_order": {"agree": 1, "disagree": 0}, "mean_difference": -0.0835, "mean_absolute_difference_as_percent_of_the_mean_size": 8.7, "mean_absolute_difference_in_changes_between_members_as_percent_of_their_mean_size": 0.1}}}]}